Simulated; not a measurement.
{"material": "amorphous SiO₂/largely crystalline HfO₂ with an oxide layer of 75% Pr and 25% Sr", "family": "dipole layers between amorphous silica and largely crystalline hafnia", "design": {"dopant": "Sr", "codopant": "Pr", "share": 75}, "added_cations_1e14_per_cm2": {"Pr": 5.44, "Sr": 1.81}, "method": "Learned potentials made this structure. NEP89 quenched the two films, and PET-MAD relaxed them, and then, with every mass set to 25 u, melted the middle of the stack at 5000 K, held it at 3200 K for 4.5 ps, cooled it to 1400 K in 9 ps and then to 100 K, and relaxed it. r²SCAN in our DFT code at 500 eV (PAW, Γ point, dipole correction) then relaxed it for up to 12 steps, towards 0.12 eV/Å. Atoms tagged 0 stayed where the potentials put them, and those tagged 2 moved as one body. The undoped stacks' and crystalline oxides' values were calculated beforehand in our DFT code, with the same PAW files. A threshold shift is the vacuum step of a blank, which is the same stack with a layer of HfO₂, less this stack's. The learned potential is poor for open 4f shells, so it melted La in place of Pr, and only the DFT relaxation tells the two apart. There Pr is trivalent, with its 4f electrons held in the core, so their levels are left out of the gap.", "check_against_measurements": "This method missed its check: for six elements, differences between mean shifts were 0.32 V off, where 0.25 was allowed and predicting no change gives 0.44. That supports a large change's direction, and not its size. The other quantities are unchecked. No measured shift was compared for Pr. Measured with Sr alone, in other stacks: the most negative of five caps of unknown dose (Kirsch et al., Applied Physics Letters, 2008), whose shifts were 0.25 to 0.6 V in size (Sivasubramani et al., VLSI Symposium 2007).", "limits": "There is no silicon channel, gate metal or fixed charge, and the layer was put at the interface by hand. The potentials have no explicit long-range electrostatics. PET-MAD's energies favour large dipoles more than r²SCAN's do, so it probably exaggerates differences between layers. The slab's free faces can set its gap. The melt's height is fixed by an assumed volume for each oxide, which the added thickness mostly repeats.", "note": "This is one small glass. Its step scatters from glass to glass by 0.6 to 1.2 V, depending on the layer, so only the mean of many is a prediction. A state's shares are as our DFT code divides it among the atoms, and another division would give other shares.", "caution": "Some of these results are doubtful; see the notes after them.", "zero_of_the_shifts": "The blank only adds HfO₂ to HfO₂, which should shift nothing, yet its vacuum step lies 0.26 ± 0.05 V from that of the stack with no layer, for an unknown cause. So the zero of these shifts is unsure by about that much, and those from the blank were mostly more negative than the measured ones.", "threshold_shift_of_all_cells_V": {"mean": -0.801, "standard_error": 0.067, "cells": 128, "mean_from_the_stack_with_no_layer": -0.536}, "r2SCAN": {"vacuum_step_hafnia_less_silica_eV": 0.18, "slab_gap_eV": 3.852, "highest_filled_state_shares": {"Si": 0.0, "O": 0.93, "Hf": 0.06, "Pr": 0.0, "Sr": 0.0}, "lowest_empty_state_shares": {"Si": 0.2, "O": 0.61, "Hf": 0.0, "Pr": 0.18, "Sr": 0.0}, "threshold_shift_V": -1.421, "largest_force_left_eV_per_angstrom": 0.118, "dopants": {"Pr": {"effective_coordination_number": 5.8, "oxygen_bond_angstrom": 2.428, "share_of_its_oxygens_on_Si": 0.61, "share_of_its_oxygens_on_Hf": 0.48}, "Sr": {"effective_coordination_number": 5.39, "oxygen_bond_angstrom": 2.52, "share_of_its_oxygens_on_Si": 0.6, "share_of_its_oxygens_on_Hf": 0.7}}, "Si_O_Si_bridges": 39, "oxygens_on_one_Si": 18, "O_O_bonds": 0}, "structure_from_the_learned_potentials": {"cell_angstrom": [10.5, 10.5, 29.0], "elements": "Si Si O O O O Si Si O Si Si Si O O Si O O O O O Si Si Si O Si Si O O Si Si O Si O O O O O Si Si O O O O O O O O O O O Si O Si O O O Si O O O Si O O O O O O O O Si Si O O O O O Hf Hf Hf O O O Hf O O O O O Hf O Hf O Hf O O O O Hf O O Hf O Hf Hf Hf O O Hf Hf O Hf O O O O O Hf O O O O O Hf Hf Hf O Hf O Hf O O O O O O Hf O O O O O Hf O Hf Pr O Sr Pr O Sr Pr O Pr O O O O O O O Pr O Pr", "tags": "1110111010001000001010101001111100010000111001100100101001011110011001011121111112121222212121211222122211121122221211122121211222111122222211211111111111111111111", "positions_angstrom": [[2.425, 2.091, 11.342], [8.002, 1.123, 8.939], [2.087, 5.77, 9.412], [2.651, 1.291, 7.013], [5.366, 9.487, 10.495], [6.771, 9.086, 12.682], [2.586, 8.62, 12.54], [8.625, 1.405, 5.904], [0.372, 5.723, 13.115], [2.862, 2.906, 6.944], [1.826, 6.92, 8.297], [10.411, 3.842, 5.854], [2.377, 9.672, 13.718], [6.499, 3.457, 7.177], [7.624, 4.631, 7.221], [4.256, 3.054, 6.022], [7.015, 5.874, 6.397], [8.949, 10.359, 5.481], [5.856, 6.983, 11.469], [7.37, 8.236, 5.356], [0.088, 7.281, 13.205], [3.783, 0.12, 7.051], [3.127, 4.571, 9.658], [3.461, 9.398, 6.02], [6.411, 8.508, 11.264], [7.291, 8.768, 8.562], [8.755, 1.414, 7.547], [9.423, 1.082, 12.562], [1.243, 4.934, 16.219], [7.827, 3.835, 10.049], [10.134, 5.129, 16.125], [5.514, 5.367, 11.387], [2.096, 7.242, 5.151], [6.136, 8.044, 7.672], [7.091, 1.838, 5.418], [4.821, 5.043, 12.78], [9.135, 4.276, 6.767], [0.604, 6.722, 5.638], [6.324, 7.329, 6.208], [3.176, 3.6, 8.402], [0.918, 1.635, 10.875], [0.565, 7.897, 18.161], [7.204, 2.406, 9.516], [7.843, 4.937, 8.785], [9.776, 2.42, 5.272], [7.618, 8.251, 10.073], [1.214, 8.199, 9.058], [1.421, 3.504, 6.437], [3.222, 7.095, 7.473], [1.605, 3.574, 15.388], [3.409, 7.758, 5.995], [8.639, 8.682, 7.603], [6.405, 4.382, 16.836], [4.869, 7.239, 5.486], [2.971, 9.214, 11.077], [10.0, 7.893, 5.373], [8.78, 8.806, 5.954], [3.542, 1.158, 10.564], [7.026, 10.352, 8.81], [6.903, 4.532, 11.168], [9.802, 1.776, 11.192], [6.434, 5.549, 15.775], [2.561, 3.683, 10.888], [5.224, 0.85, 6.826], [3.758, 9.966, 8.512], [2.163, 6.055, 15.435], [4.583, 5.129, 10.068], [0.204, 5.249, 5.017], [0.657, 6.54, 7.255], [3.92, 10.121, 10.13], [5.748, 2.313, 6.305], [9.2, 0.729, 9.992], [6.794, 2.855, 16.332], [1.014, 2.398, 20.435], [7.993, 2.524, 23.977], [6.119, 2.899, 19.812], [5.814, 7.661, 19.772], [0.978, 4.33, 19.565], [2.535, 7.676, 19.172], [9.596, 5.692, 19.814], [0.359, 8.015, 14.653], [2.743, 6.028, 23.971], [10.01, 7.746, 19.873], [10.434, 2.526, 23.92], [7.772, 7.78, 14.901], [7.995, 6.022, 23.972], [2.736, 9.527, 23.975], [10.388, 7.779, 21.964], [9.139, 7.775, 23.55], [6.58, 9.478, 20.26], [6.552, 9.523, 22.45], [0.704, 1.037, 18.322], [9.14, 0.772, 23.552], [1.429, 6.253, 20.299], [7.665, 4.27, 22.161], [3.196, 7.672, 17.291], [1.607, 4.882, 17.798], [3.886, 0.774, 23.55], [5.138, 0.773, 21.965], [7.668, 0.771, 22.164], [6.075, 1.869, 17.959], [5.139, 7.772, 21.963], [3.886, 7.776, 23.547], [3.889, 4.275, 23.552], [9.734, 1.4, 19.872], [8.885, 9.172, 16.861], [4.027, 9.091, 19.311], [1.303, 6.028, 22.444], [0.243, 9.929, 17.297], [3.036, 3.507, 19.657], [6.553, 6.022, 22.449], [7.666, 7.775, 22.162], [5.138, 4.274, 21.967], [10.39, 0.774, 21.964], [9.501, 9.828, 19.466], [10.435, 6.027, 23.917], [4.541, 9.421, 17.274], [1.486, 9.23, 20.267], [9.82, 3.348, 18.825], [2.416, 7.779, 22.156], [2.418, 0.778, 22.159], [6.319, 0.004, 17.114], [6.552, 2.52, 22.45], [4.706, 4.426, 19.752], [1.3, 9.528, 22.445], [4.461, 8.763, 15.364], [7.673, 9.633, 18.436], [10.43, 9.528, 23.92], [1.303, 2.527, 22.447], [2.741, 2.527, 23.976], [4.201, 1.016, 17.835], [8.146, 7.676, 19.096], [6.562, 5.777, 20.322], [8.032, 1.236, 18.474], [5.177, 9.523, 23.918], [9.14, 4.272, 23.548], [5.183, 2.523, 23.924], [5.185, 6.027, 23.923], [7.988, 9.524, 23.983], [2.417, 4.277, 22.161], [6.045, 8.124, 17.839], [8.183, 4.293, 19.857], [10.389, 4.273, 21.962], [2.492, 8.097, 15.364], [2.44, 4.753, 13.357], [9.309, 8.001, 12.492], [2.038, 1.214, 14.976], [8.74, 9.707, 14.244], [5.087, 4.038, 17.731], [9.392, 2.744, 16.523], [8.595, 6.747, 16.718], [7.615, 4.699, 17.908], [2.78, 0.899, 19.644], [2.576, 2.268, 12.908], [2.128, 9.781, 16.544], [8.499, 2.574, 20.811], [3.309, 7.383, 13.318], [10.259, 0.556, 15.678], [4.132, 6.401, 19.616], [1.165, 7.952, 12.072], [10.204, 8.892, 10.464], [9.23, 3.279, 10.738], [5.773, 7.181, 14.173]]}, "structure_after_r2SCAN": {"cell_angstrom": [10.5, 10.5, 29.0], "elements": "Si Si O O O O Si Si O Si Si Si O O Si O O O O O Si Si Si O Si Si O O Si Si O Si O O O O O Si Si O O O O O O O O O O O Si O Si O O O Si O O O Si O O O O O O O O Si Si O O O O O Hf Hf Hf O O O Hf O O O O O Hf O Hf O Hf O O O O Hf O O Hf O Hf Hf Hf O O Hf Hf O Hf O O O O O Hf O O O O O Hf Hf Hf O Hf O Hf O O O O O O Hf O O O O O Hf O Hf Pr O Sr Pr O Sr Pr O Pr O O O O O O O Pr O Pr", "tags": "1110111010001000001010101001111100010000111001100100101001011110011001011121111112121222212121211222122211121122221211122121211222111122222211211111111111111111111", "positions_angstrom": [[2.455, 2.065, 11.319], [8.008, 1.114, 8.937], [2.089, 5.749, 9.389], [2.651, 1.291, 7.013], [5.393, 9.44, 10.465], [6.794, 9.069, 12.674], [2.572, 8.534, 12.487], [8.625, 1.405, 5.904], [0.43, 5.609, 12.92], [2.862, 2.906, 6.944], [1.826, 6.92, 8.297], [10.411, 3.842, 5.854], [2.375, 9.571, 13.678], [6.499, 3.457, 7.177], [7.624, 4.631, 7.221], [4.256, 3.054, 6.022], [7.015, 5.874, 6.397], [8.949, 10.359, 5.481], [5.885, 6.954, 11.468], [7.37, 8.236, 5.356], [0.085, 7.147, 13.054], [3.783, 0.12, 7.051], [3.141, 4.571, 9.662], [3.461, 9.398, 6.02], [6.436, 8.481, 11.265], [7.291, 8.768, 8.562], [8.755, 1.414, 7.547], [9.538, 0.891, 12.466], [1.168, 4.817, 16.143], [7.847, 3.815, 10.05], [10.066, 5.018, 16.041], [5.528, 5.341, 11.372], [2.096, 7.242, 5.151], [6.136, 8.044, 7.672], [7.091, 1.838, 5.418], [4.836, 5.001, 12.759], [9.135, 4.276, 6.767], [0.604, 6.722, 5.638], [6.324, 7.329, 6.208], [3.176, 3.6, 8.402], [0.959, 1.642, 10.784], [0.509, 7.739, 18.062], [7.21, 2.397, 9.5], [7.843, 4.937, 8.785], [9.776, 2.42, 5.272], [7.64, 8.242, 10.061], [1.219, 8.205, 9.032], [1.421, 3.504, 6.437], [3.222, 7.095, 7.473], [1.535, 3.466, 15.301], [3.409, 7.758, 5.995], [8.639, 8.682, 7.603], [6.325, 4.242, 16.734], [4.869, 7.239, 5.486], [3.004, 9.162, 11.055], [10.0, 7.893, 5.373], [8.78, 8.806, 5.954], [3.577, 1.129, 10.56], [7.026, 10.352, 8.81], [6.918, 4.508, 11.16], [9.854, 1.716, 11.153], [6.31, 5.421, 15.685], [2.617, 3.668, 10.896], [5.224, 0.85, 6.826], [3.758, 9.966, 8.512], [2.102, 5.928, 15.36], [4.604, 5.133, 10.042], [0.204, 5.249, 5.017], [0.657, 6.54, 7.255], [3.941, 10.086, 10.132], [5.748, 2.313, 6.305], [9.231, 0.704, 9.937], [6.714, 2.718, 16.222], [0.964, 2.264, 20.331], [7.968, 2.392, 23.866], [6.117, 2.802, 19.71], [5.788, 7.522, 19.675], [0.905, 4.186, 19.473], [2.501, 7.526, 19.086], [9.551, 5.536, 19.691], [0.327, 7.893, 14.505], [2.718, 5.896, 23.859], [9.964, 7.59, 19.773], [10.41, 2.394, 23.808], [7.781, 7.56, 14.79], [7.97, 5.89, 23.861], [2.711, 9.395, 23.863], [10.363, 7.647, 21.852], [9.114, 7.643, 23.438], [6.563, 9.34, 20.15], [6.528, 9.391, 22.338], [0.685, 0.9, 18.221], [9.115, 0.64, 23.44], [1.379, 6.117, 20.197], [7.641, 4.138, 22.049], [3.152, 7.53, 17.206], [1.55, 4.748, 17.713], [3.862, 0.642, 23.439], [5.114, 0.641, 21.854], [7.643, 0.639, 22.052], [6.028, 1.737, 17.871], [5.114, 7.64, 21.852], [3.862, 7.644, 23.436], [3.864, 4.143, 23.44], [9.693, 1.26, 19.774], [8.835, 9.015, 16.739], [3.98, 8.958, 19.21], [1.278, 5.896, 22.332], [0.193, 9.778, 17.234], [3.001, 3.335, 19.556], [6.528, 5.89, 22.337], [7.642, 7.643, 22.05], [5.114, 4.142, 21.855], [10.365, 0.642, 21.853], [9.475, 9.688, 19.321], [10.411, 5.895, 23.806], [4.496, 9.295, 17.195], [1.451, 9.103, 20.151], [9.763, 3.196, 18.713], [2.392, 7.647, 22.044], [2.393, 0.646, 22.047], [6.271, -0.119, 17.005], [6.527, 2.388, 22.339], [4.644, 4.285, 19.671], [1.275, 9.396, 22.333], [4.424, 8.604, 15.292], [7.625, 9.501, 18.317], [10.406, 9.396, 23.808], [1.278, 2.395, 22.335], [2.717, 2.395, 23.864], [4.162, 0.88, 17.761], [8.107, 7.534, 18.98], [6.54, 5.645, 20.211], [7.98, 1.104, 18.378], [5.153, 9.391, 23.806], [9.115, 4.14, 23.436], [5.159, 2.391, 23.812], [5.16, 5.895, 23.812], [7.963, 9.392, 23.871], [2.393, 4.145, 22.049], [6.012, 8.005, 17.747], [8.119, 4.135, 19.752], [10.364, 4.141, 21.85], [2.451, 7.964, 15.299], [2.461, 4.638, 13.356], [9.286, 7.844, 12.35], [2.018, 1.104, 14.958], [8.804, 9.482, 14.211], [5.023, 3.901, 17.647], [9.327, 2.618, 16.404], [8.5, 6.586, 16.678], [7.56, 4.564, 17.778], [2.698, 0.745, 19.543], [2.564, 2.208, 12.889], [2.08, 9.636, 16.481], [8.481, 2.437, 20.722], [3.256, 7.254, 13.225], [10.221, 0.415, 15.611], [4.1, 6.262, 19.528], [1.141, 7.932, 11.975], [10.166, 8.917, 10.46], [9.235, 3.219, 10.742], [5.738, 7.073, 14.113]]}, "notes_on_the_results": {"known_limit": "Where our DFT code holds a lanthanide's 4f shell in the core, it uses pslibrary's PAW files with an added f projector. That projector was set by agreement with VASP, so a repeat in VASP isn't wholly independent. "}, "run_times": ["melt and quench of 2 cells with the learned potential PET-MAD, 64 runs (163 atoms): 2,326 to 5,967 s each on 4 vCPUs (AMD EPYC, Intel Xeon).", "r²SCAN relaxation in our DFT code, 128 runs (163 atoms): 181 to 1,067 s each on 16 vCPUs (AMD EPYC, Intel Xeon).", "HSE06 single point in our DFT code, 4 runs (163 atoms): 485 to 1,467 s each on 16 vCPUs (AMD EPYC, Intel Xeon)."]}